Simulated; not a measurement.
{"formula": "SrPb2PtO6", "space_group": "P2_1/c", "property": "electric field gradients and quadrupole couplings", "method": {"name": "r²SCAN", "program": "dft", "known_error": "In our tests on 74 crystals, 83 quadrupole couplings of various elements lay typically 10% from the measured ones, and within 25% four times in five, though small ones can be far off."}, "notes": ["The gradients are for atoms at rest. Vzz is the tensor's principal value of largest size. A coupling is the size of eQVzz/h, for the isotope's tabulated quadrupole moment Q (Stone, IAEA, INDC(NDS)-0833, 2021). A site's number counts its element's sites in the structure's order.", "Spin–orbit coupling is left out, which can move the gradients at and beside Pb and Pt. In our tests it moved some heavy elements' by next to nothing, and Bi's in Bi₂Se₃ by over half.", "We haven't compared a gradient at Pb with measurement, so the known error doesn't cover it."], "caution": "Some of these results are doubtful; see the notes after them.", "structure": {"cell": {"a": 5.64, "b": 6.237, "c": 9.96, "beta": 123.81}, "sites": [["Sr", "2a", 0, 0, 0], ["Pb", "4e", 0.2163, 0.0326, 0.7239], ["Pt", "2d", 0.5, 0, 0.5], ["O", "4e", 0.1773, 0.1586, 0.4794], ["O", "4e", 0.2155, 0.7388, 0.8872], ["O", "4e", 0.4181, 0.111, 0.2903]], "relaxed_in": "r²SCAN", "starting_structure": "a calculated one from the Alexandria database"}, "values": {"sites": {"Sr": {"Vzz_1e21_V_per_m2": -11.4, "asymmetry": 0.42, "isotope": "87Sr", "quadrupole_coupling_size_MHz": 84.1, "highest_NQR_line_MHz": 13.8}, "Pb": {"Vzz_1e21_V_per_m2": -7.82, "asymmetry": 0.96}, "Pt": {"Vzz_1e21_V_per_m2": null}, "O1": {"Vzz_1e21_V_per_m2": 7.79, "asymmetry": 0.59, "Vzz_axis": "towards a neighbouring Pt", "isotope": "17O", "quadrupole_coupling_size_MHz": 4.82, "highest_NQR_line_MHz": 1.36}, "O2": {"Vzz_1e21_V_per_m2": -10.8, "asymmetry": 0.61, "Vzz_axis": "at 88° to its shortest bond (to Pt)", "isotope": "17O", "quadrupole_coupling_size_MHz": 6.66, "highest_NQR_line_MHz": 1.88}, "O3": {"Vzz_1e21_V_per_m2": -10.4, "asymmetry": 0.33, "Vzz_axis": "at 87° to its shortest bond (to Pt)", "isotope": "17O", "quadrupole_coupling_size_MHz": 6.42, "highest_NQR_line_MHz": 1.89}}}, "ground_state": {"method": "r²SCAN", "program": "dft", "energy_above_hull_meV_per_atom": 72, "magnetic_order": "none"}, "notes_on_the_results": {"notes": ["In 10²¹ V/m², Vzz comes out as +8.7 (asymmetry 0.70) at Pt. That isn't given as a value, since it's what is left of large parts that cancel, on which our codes have disagreed.", "By Löwdin's projections, O1's p orbital along the axis of Vzz holds 1.53 electrons, and the two across it 1.70 each on average; O2's p orbital along the axis of Vzz holds 1.81 electrons, and the two across it 1.54 each on average; O3's p orbital along the axis of Vzz holds 1.81 electrons, and the two across it 1.54 each on average. These counts move charge from anions to cations, so they compare only between sites with like neighbours, and to about 0.03 electron. In our tests such counts followed large changes of a gradient, but not always those of about 10%.", "At Sr and Pb, a coarser mesh of k-points may change the gradient by up to a quarter, or by 0.04 × 10²¹ V/m² where it is small.", "Where the asymmetry is near 1, Vzz's sign and axis say little."]}, "run_times": {"this_property": ["r²SCAN single point with electric field gradients, 2 runs (20 atoms): 18 s (288 k-points) and 29 s (648 k-points) on 16 vCPUs (Intel Xeon).", "r²SCAN single point (20 atoms, 288 k-points): 30 s on 16 vCPUs (Intel Xeon).", "Together these used 21 vCPU-minutes."]}}